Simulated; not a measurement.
{"formula": "Zr3CoNiAuAl3", "space_group": "P-6", "property": "a calculation that gave no result", "of": {"calculation": "a calculation of field gradients", "settings": {"element": "Au", "spin_orbit": false}}, "method": {"name": "a calculation of field gradients, for the crystal as relaxed in r²SCAN", "program": "dft"}, "caution": "The crystal's structure or ground state is in some doubt; see the notes after the results.", "structure": {"cell": {"a": 7.06, "c": 3.475}, "sites": [["Zr", "3j", 0.3059, 0.0554, 0], ["Co", "1b", 0, 0, 0.5], ["Ni", "1c", "1/3", "2/3", 0], ["Au", "1f", "2/3", "1/3", 0.5], ["Al", "3k", 0.0866, 0.6629, 0.5]], "relaxed_in": "r²SCAN", "starting_structure": "a calculated one from the Open Quantum Materials Database"}, "ground_state": {"method": "r²SCAN", "program": "dft", "energy_above_hull_meV_per_atom": 0, "magnetic_order": "antiferromagnetic", "kind_of_order_is_decided_in_this_method": false}, "notes_on_the_results": {"notes": ["The electrons settled in another state when they were calculated again.", "The remaining notes are on the crystal's structure and ground state.", "The magnetic order is undecided, since the lowest states are too close to rank with confidence. DFT often gives a metal weak moments that the real one lacks, so this one's may not be real."]}, "run_times": {"this_calculation": ["r²SCAN single point with electric field gradients (18 atoms, 288 k-points, spin-polarised, 800 eV cutoff): 6.6 min on 16 vCPUs (AMD EPYC)."]}}